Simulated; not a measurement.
{"formula": "Sr2FeO3F", "space_group": "P4/nmm", "property": "electric field gradients and quadrupole couplings", "method": {"name": "r²SCAN+U (U = 2.5 eV on Fe)", "program": "dft", "known_error": "In our tests on 74 crystals, none a known magnet or with a U, 83 quadrupole couplings lay typically 10% from the measured ones, but small ones can be far off, and in four salts with nearly degenerate d orbitals Fe's Mössbauer splittings were mostly 1.6 to 3 times too large."}, "notes": ["The gradients are for atoms at rest. Vzz is the tensor's principal value of largest size. A coupling is the size of eQVzz/h, for the isotope's tabulated quadrupole moment Q (Stone, IAEA, INDC(NDS)-0833, 2021). A site's number counts its element's sites in the structure's order.", "The gradients are those of the magnetic state, whose order, uneven filling of the orbitals or slight distortion can give a site a gradient or an asymmetry that the structure's symmetry forbids. Where it makes a site's atoms differ, the largest is given. An NQR line leaves out the hyperfine field of that order, which would split it.", "The remaining notes are on the crystal's structure and ground state.", "In our tests on oxides, the gap in r²SCAN with a U missed measured ones by 0.5 eV on average, and was about as often too wide as too narrow.", "r²SCAN+U can choose the wrong magnetic order, or give one to a crystal that really has none."], "caution": "Some of these results are doubtful; see the notes after them.", "structure": {"origin_choice": 2, "cell": {"a": 3.865, "c": 13.154}, "sites": [["Sr", "2c", 0.25, 0.25, 0.1045], ["Sr", "2c", 0.25, 0.25, 0.3771], ["Fe", "2c", 0.25, 0.25, 0.7719], ["O", "2c", 0.25, 0.25, 0.9174], ["O", "4f", 0.75, 0.25, 0.2544], ["F", "2c", 0.25, 0.25, 0.5658]], "relaxed_in": "r²SCAN+U (U = 2.5 eV on Fe)", "starting_structure": "a measured one from the Crystallography Open Database"}, "values": {"sites": {"Sr1": {"Vzz_1e21_V_per_m2": -4.56, "asymmetry": 0.0, "isotope": "87Sr", "quadrupole_coupling_size_MHz": 33.6, "highest_NQR_line_MHz": 5.6}, "Sr2": {"Vzz_1e21_V_per_m2": -6.55, "asymmetry": 0.0, "isotope": "87Sr", "quadrupole_coupling_size_MHz": 48.3, "highest_NQR_line_MHz": 8.05}, "Fe": {"Vzz_1e21_V_per_m2": 5.15, "asymmetry": 0.0}, "O1": {"Vzz_1e21_V_per_m2": 1.55, "asymmetry": 0.01, "Vzz_axis": "along c (towards a neighbouring Fe)", "isotope": "17O", "quadrupole_coupling_size_MHz": 0.958, "highest_NQR_line_MHz": 0.287}, "O2": {"Vzz_1e21_V_per_m2": 4.91, "asymmetry": 0.89, "Vzz_axis": "at right angles to c (towards a neighbouring Fe)", "isotope": "17O", "quadrupole_coupling_size_MHz": 3.04, "highest_NQR_line_MHz": 0.819}, "F": {"Vzz_1e21_V_per_m2": -1.04, "asymmetry": 0.0}}}, "ground_state": {"method": "r²SCAN+U", "program": "dft", "energy_above_hull_meV_per_atom": 3, "magnetic_order": "antiferromagnetic"}, "notes_on_the_results": {"notes": ["By Löwdin's projections, O1's p orbital along the axis of Vzz holds 1.66 electrons, and the two across it 1.70 each on average; O2's p orbital along the axis of Vzz holds 1.65 electrons, and the two across it 1.73 each on average. These counts move charge from anions to cations, so they compare only between sites with like neighbours, and to about 0.03 electron. So small an imbalance says little about the gradient.", "Where the asymmetry is near 1, Vzz's sign and axis say little."]}, "run_times": {"this_property": ["r²SCAN+U single point with electric field gradients (28 atoms, 100 k-points, spin-polarised): 35 s on 16 vCPUs (AMD EPYC).", "r²SCAN+U single point (28 atoms, 100 k-points, spin-polarised): 27 s on 16 vCPUs (AMD EPYC).", "Together these used 17 vCPU-minutes."]}}